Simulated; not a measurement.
{"formula": "NdTm3S6", "space_group": "P2_1/m", "property": "relaxed structure and formation energy", "method": {"name": "r²SCAN", "program": "our DFT code", "known_error": "On compounds of trivalent lanthanides with 4f in the core in our tests, it missed measured volumes by 1.5% and five formation enthalpies by 0.1 eV per atom on average. Its competing phases and elements may have used any of our builds. Put on one zero, their energies agreed within 0.13 meV per atom in nine of ten, but about one magnetic run in fifty ended in another state."}, "notes": ["A learned potential took the relaxation's first steps, and DFT finished it. No distortion of lower symmetry was looked for, except any that an order of spins or orbitals brings, so the crystal may be unstable against one.", "The hull is built from a list of measured and predicted phases of these elements, in the same method. Most of those were relaxed by a learned potential and then loosely by DFT, which in a few left the potential's cell as it was.", "A label such as Tm1 counts that element's sites, in the structure's order.", "The formation energy is relative to double hcp Nd, hcp Tm (taken without spin, though weak 5d moments would lower that metal by about 25 meV per atom in r²SCAN with 4f frozen) and orthorhombic S₈.", "Our list of phases has no other structure of this formula, so none was compared.", "Nd and Tm are calculated as trivalent, with their 4f electrons held in the core, so those moments and levels are left out. Their PAW files are pslibrary's, regenerated with an added f projector that was set by agreement with VASP.", "Holding 4f in the core leaves false steps in formation energy from one lanthanide to the next. The energy above the hull mostly cancels these steps. A frozen 4f shell overstates the lanthanides' contraction. In our r²SCAN tests against measured cells, insulators' volumes were typically 2% too large with Pr or Nd and 1 to 2% too small with Dy to Tm, against 0.5% too large with Y, La or Lu. Tm's empty 4f level may really lie below the conduction band, and narrow the gap.", "The gap in r²SCAN is typically 20 to 30% too narrow, by our tests."], "values": {"formation_energy_eV_per_atom": -2.42, "energy_above_hull_meV_per_atom": 0, "band_gap_eV": 1.32, "gap_is_direct": true, "least_direct_gap_eV": 1.32, "density_g_per_cm3": 6.12, "volume_Å3_per_atom": 22.89, "magnetic_order_without_4f_moments": "none", "dimensions_of_bonding": 3, "is_polar": false, "nearest_neighbours_Å": {"Tm–S": 2.62, "Nd–S": 2.89}, "neighbours": {"Nd": "8 S at 2.89 to 3.02 Å", "Tm1 and Tm2": "6 S at 2.62 to 2.75 Å [TmS₆ octahedron, angles 83 to 98°]", "Tm3": "7 S at 2.65 to 2.88 Å", "S1": "2 Tm at 2.88 Å and 3 Nd (2 at 2.89 and 1 at 2.94 Å)", "S2 and S3": "4 Tm at 2.64 to 2.86 Å", "S4": "3 Tm (2 at 2.73 and 1 at 2.83 Å) and 2 Nd at 3.02 Å", "S5": "3 Tm (2 at 2.62 and 1 at 2.68 Å) and 1 Nd at 2.97 Å", "S6": "3 Tm (1 at 2.68 and 2 at 2.75 Å) and 2 Nd at 3.02 Å"}, "shortest_distances_of_other_pairs_Å": {"Nd–Tm": 3.93, "Nd–Nd": 3.94, "Tm–Tm": 3.94}, "lowest_mixture_of_other_formulas": [{"formula": "Tm2S3", "space_group": "Ia-3", "share_of_atoms": 0.5, "formation_energy_eV_per_atom": -2.407, "structure_is_from": "the Materials Project"}, {"formula": "NdTmS3", "space_group": "Cmcm", "share_of_atoms": 0.5, "formation_energy_eV_per_atom": -2.416, "structure_is_by_analogy": true}], "energy_above_that_mixture_meV_per_atom": -9}, "structure": {"cell": {"a": 10.956, "b": 3.937, "c": 11.219, "beta": 108.9}, "sites": [["Nd", "2e", 0.0495, 0.25, 0.1957], ["Tm", "2e", 0.1614, 0.25, 0.5871], ["Tm", "2e", 0.4419, 0.25, 0.333], ["Tm", "2e", 0.6798, 0.25, 0.0017], ["S", "2e", 0.1193, 0.25, 0.9637], ["S", "2e", 0.394, 0.25, 0.558], ["S", "2e", 0.4775, 0.25, 0.1118], ["S", "2e", 0.7332, 0.25, 0.7714], ["S", "2e", 0.8019, 0.25, 0.2513], ["S", "2e", 0.9183, 0.25, 0.5925]], "relaxed_in": "r²SCAN", "before_relaxation": {"source": "a calculated one from the Materials Project", "space_group": "P2_1/m", "cell": {"a": 10.953, "b": 3.937, "c": 11.218, "beta": 108.97}, "sites": [["Nd", "2e", 0.0499, 0.25, 0.1958], ["Tm", "2e", 0.1612, 0.25, 0.5874], ["Tm", "2e", 0.4429, 0.25, 0.3332], ["Tm", "2e", 0.6797, 0.25, 0.0014], ["S", "2e", 0.1193, 0.25, 0.9637], ["S", "2e", 0.3934, 0.25, 0.5574], ["S", "2e", 0.478, 0.25, 0.1119], ["S", "2e", 0.7326, 0.25, 0.7713], ["S", "2e", 0.8024, 0.25, 0.2512], ["S", "2e", 0.918, 0.25, 0.5924]]}}, "notes_on_the_results": {"notes": ["Through its 8 S, Nd shares faces with 2 Nd and 1 Tm, edges with 2 Nd and 6 Tm, and corners with 6 Tm. Through its 6 S, Tm1 shares edges with 3 Nd and 4 Tm, and corners with 2 Nd and 5 Tm (Tm–S–Tm 118 to 129°). Through its 6 S, Tm2 shares edges with 1 Nd and 6 Tm, and corners with 2 Nd and 4 Tm (Tm–S–Tm 118 to 141°). Through its 7 S, Tm3 shares a face with 1 Nd, edges with 2 Nd and 6 Tm, and corners with 2 Nd and 3 Tm.", "The relaxed crystal is itself among the listed phases, one from the Materials Project, and the Materials Project or the COD lists a sample in its space group.", "No moments survive from a start with parallel spins.", "The band gap is direct, at Γ."]}, "run_times": {"relaxation_and_ground_state": ["The learned potential PET-OMat, first guess at the structure, which DFT may not use (20 atoms): 6 s on 4 vCPUs (Intel Xeon).", "Our DFT code, r²SCAN single point (20 atoms, 24 k-points, spin-polarised): 20 s on 4 vCPUs (AMD EPYC).", "Our DFT code, r²SCAN single point (20 atoms, 90 k-points): 10 s on 16 vCPUs (AMD EPYC).", "Our DFT code, r²SCAN relaxation (20 atoms, 24 k-points, 6 steps): 15 s on 16 vCPUs (AMD EPYC).", "Our DFT code, r²SCAN single point with band energies (20 atoms, 24 k-points, bands at 57 k-points): 11 s on 16 vCPUs (AMD EPYC).", "Our DFT code, r²SCAN single point with band energies (20 atoms, 24 k-points, bands at 5 k-points): 16 s on 4 vCPUs (AMD EPYC).", "Together these used 12 vCPU-minutes."]}}